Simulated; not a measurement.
{"formula": "Ti2P", "space_group": "Pnma", "property": "relaxed structure and formation energy", "method": {"name": "r²SCAN", "program": "dft", "known_error": "On compounds other than oxides and halides in our tests, it missed measured formation enthalpies by 0.06 eV per atom and volumes by 1.6% on average. Its competing phases and elements may have used any of our builds. Put on one zero, their energies agreed within 0.13 meV per atom in nine of ten, but about one magnetic run in fifty ended in another state."}, "notes": ["A learned potential took the relaxation's first steps, and DFT finished it. No distortion of lower symmetry was looked for, except any that an order of spins or orbitals brings, so the crystal may be unstable against one.", "The hull is built from a list of measured and predicted phases of these elements, in the same method. Most of those were relaxed by a learned potential and then loosely by DFT, which in a few left the potential's cell as it was.", "In our tests the cohesive energies of 22 transition metals missed by 0.4 eV per atom on average, and a compound carries its elements' errors in proportion.", "The states at the Fermi level are averaged over about 0.1 eV.", "A label such as Ti1 counts that element's sites, in the structure's order.", "The formation energy is relative to ω-Ti (lower in r²SCAN than its usual form) and black P (measured enthalpies usually start from red P or else from white P, which lies higher)."], "structure": {"cell": {"a": 6.459, "b": 3.435, "c": 7.95}, "sites": [["Ti", "4c", 0.0396, 0.25, 0.1704], ["Ti", "4c", 0.1381, 0.25, 0.5636], ["P", "4c", 0.2519, 0.25, 0.8631]], "relaxed_in": "r²SCAN", "before_relaxation": {"source": "a calculated one from the Open Quantum Materials Database", "space_group": "Pnma", "cell": {"a": 6.461, "b": 3.431, "c": 7.969}, "sites": [["Ti", "4c", 0.0393, 0.25, 0.1705], ["Ti", "4c", 0.1384, 0.25, 0.5636], ["P", "4c", 0.2521, 0.25, 0.8625]]}}, "values": {"formation_energy_eV_per_atom": -1.166, "energy_above_hull_meV_per_atom": 0, "cohesive_energy_eV_per_atom": 5.42, "band_gap_eV": 0.0, "states_at_fermi_level_per_eV_per_atom": 0.8, "unenhanced_sommerfeld_coefficient_mJ_per_K2_per_mol_of_atoms": 1.88, "density_g_per_cm3": 4.77, "volume_Å3_per_atom": 14.7, "magnetic_order": "none", "dimensions_of_bonding": 3, "is_polar": false, "nearest_neighbours_Å": {"Ti–P": 2.45}, "neighbours": {"Ti1": "5 P (2 at 2.56, 2 at 2.67 and 1 at 2.80 Å) and 12 Ti at 2.83 to 3.47 Å", "Ti2": "4 P (2 at 2.45, 1 at 2.49 and 1 at 2.56 Å) and 10 Ti at 2.68 to 3.44 Å", "P": "9 Ti at 2.45 to 2.80 Å"}, "lowest_mixture_of_other_formulas": [{"formula": "Ti7P4", "space_group": "C2/m", "share_of_atoms": 0.733, "formation_energy_eV_per_atom": -1.225, "structure_is_from": "the Materials Project"}, {"formula": "Ti3P", "space_group": "P4_2/n", "share_of_atoms": 0.267, "formation_energy_eV_per_atom": -0.927, "structure_is_from": "the Materials Project"}], "energy_above_that_mixture_meV_per_atom": -20}, "measured": ["Measured on Ti2P (phase not stated): density 4.67 g/cm³ (X-ray).", "Measured on Ti2P (P-62m): volume 14.75 Å³/atom (diffraction)."], "notes_on_the_results": {"notes": ["Through its 5 P, Ti1 shares edges with 12 Ti, and corners with 16 Ti (Ti–P–Ti 106 to 139°). Through its 4 P, Ti2 shares edges with 8 Ti, and corners with 16 Ti (Ti–P–Ti 89 to 139°).", "Another structure of this formula, one from the Materials Project in space group P-62m, lies 13 meV per atom above the crystal.", "The relaxed crystal is itself among the listed phases, one from OQMD.", "No lower state came from starting with parallel or opposed spins. The first, coarse run had moments, which died in the relaxation."]}, "run_times": {"relaxation_and_ground_state": ["The learned potential PET-MAD, first guess at the structure, which DFT may not use (12 atoms): 12 s on 4 vCPUs (AMD EPYC).", "r²SCAN single point, 8 runs (12 atoms): from 10 s (200 k-points, light settings) to 28 s (200 k-points, spin-polarised, light settings) on 4 vCPUs (AMD EPYC), summing to 2.2 min.", "r²SCAN single point, 4 runs: from 9 s (12 atoms, 200 k-points, spin-polarised, light settings) to 28 s (24 atoms, 90 k-points, spin-polarised, light settings) on 16 vCPUs (AMD EPYC), summing to 70 s.", "r²SCAN relaxation, 2 runs (12 atoms, 216 k-points, spin-polarised, 5 steps): 17 to 18 s each on 16 vCPUs (AMD EPYC).", "r²SCAN single point with band energies (12 atoms, 270 k-points, bands at 232 k-points): 10 s on 16 vCPUs (AMD EPYC).", "Together these used 40 vCPU-minutes."]}}